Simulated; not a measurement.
{"formula": "Ba2Pt4ZnGe3", "space_group": "P-4m2", "property": "Bader charges", "method": {"name": "r²SCAN, with Bader's analysis of the density", "program": "our DFT code", "known_error": "In our tests on over 100 crystals, our DFT code's and VASP's mean charges of an element differed by 0.01 e in the median, and by about 0.3 e at most, in perchlorates, where our DFT code's match a calculation with all the electrons."}, "notes": ["Sites are numbered by element in the order of the structure's list, and are given only where an element's atoms differ by 0.05 e or more.", "A Bader charge is not an oxidation state: in a salt it's usually smaller, and in an alloy it also counts how the atoms share the space.", "Our own script averages the atoms' charges, and gives any maximum of the density on a bond between two like atoms of a non-metal or metalloid to those atoms.", "Electrons between the atoms, as in an electride, count as an atom's unless the density has a maximum there.", "The values leave out spin–orbit coupling."], "values": {"mean_charges_e": {"Ba": 1.3, "Pt": -0.97, "Zn": 0.42, "Ge": 0.29}, "charges_of_unlike_sites_e": {"Pt1": -0.81, "Pt2": -0.82, "Pt3": -1.13, "Ge1": 0.21, "Ge2": 0.32}, "mean_basin_volumes_Å3": {"Ba": 23.5, "Pt": 24.2, "Zn": 13.9, "Ge": 16.8}}, "structure": {"cell": {"a": 4.51, "c": 10.225}, "sites": [["Ba", "2g", 0, 0.5, 0.2534], ["Pt", "1a", 0, 0, 0], ["Pt", "1b", 0.5, 0.5, 0], ["Pt", "2g", 0, 0.5, 0.6238], ["Zn", "1c", 0.5, 0.5, 0.5], ["Ge", "1d", 0, 0, 0.5], ["Ge", "2g", 0, 0.5, 0.8794]], "relaxed_in": "r²SCAN", "starting_structure": "a calculated one from the Alexandria database"}, "ground_state": {"method": "r²SCAN", "program": "our DFT code", "energy_above_hull_meV_per_atom": 66, "magnetic_order": "none"}, "run_times": {"this_property": ["Our DFT code, r²SCAN single point with Bader charges (10 atoms, 432 k-points): 51 s on 4 vCPUs (AMD EPYC)."]}}